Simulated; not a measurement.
{"formula": "BaSrNiIr", "space_group": "R3m", "property": "relaxed structure and formation energy", "method": {"name": "r²SCAN+rVV10", "program": "dft", "known_error": "On layered crystals in our tests, it missed measured formation enthalpies by 0.08 eV per atom and volumes by 1.9% on average. Its competing phases and elements may have used any of our builds. Put on one zero, their energies agreed within 0.13 meV per atom in nine of ten, but about one magnetic run in fifty ended in another state."}, "notes": ["A learned potential took the relaxation's first steps, and DFT finished it. No distortion of lower symmetry was looked for, except any that an order of spins or orbitals brings, so the crystal may be unstable against one.", "In our tests the cohesive energies of 22 transition metals missed by 0.4 eV per atom on average, and a compound carries its elements' errors in proportion.", "The states at the Fermi level are averaged over about 0.1 eV.", "Our list of phases has no other structure of this formula, so none was compared."], "caution": "Some of these results are doubtful; see the notes after them.", "values": {"formation_energy_eV_per_atom": -0.16, "energy_above_hull_meV_per_atom": 13, "cohesive_energy_eV_per_atom": 4.33, "band_gap_eV": 0.0, "states_at_fermi_level_per_eV_per_atom": 0.82, "unenhanced_sommerfeld_coefficient_mJ_per_K2_per_mol_of_atoms": 1.93, "density_g_per_cm3": 6.23, "volume_Å3_per_atom": 31.72, "magnetic_order": "antiferromagnetic", "kind_of_order_is_decided_in_this_method": true, "net_moment_μB_per_formula_unit": 0.0, "dimensions_of_bonding": 2, "is_polar": true, "nearest_neighbours_Å": {"Ni–Ir": 2.43, "Sr–Ni": 3.1, "Ba–Ir": 3.19}, "neighbours": {"Ba": "3 Ir at 3.19 Å and 3 Ni at 3.21 Å", "Sr": "3 Ni at 3.10 Å and 3 Ir at 3.12 Å", "Ni": "3 Ir at 2.43 Å, 3 Sr at 3.10 Å and 3 Ba at 3.21 Å", "Ir": "3 Ni at 2.43 Å, 3 Sr at 3.12 Å and 3 Ba at 3.19 Å"}, "lowest_mixture_of_other_formulas": [{"formula": "SrIr", "space_group": "P6_3/mmc", "share_of_atoms": 0.333, "formation_energy_eV_per_atom": -0.297, "structure_is_by_analogy": true}, {"formula": "Ba6Ir", "space_group": "Pnma", "share_of_atoms": 0.292, "formation_energy_eV_per_atom": -0.159, "structure_is_from": "Alexandria"}, {"formula": "Ni", "share_of_atoms": 0.208}, {"formula": "Sr2NiIr", "space_group": "R3m", "share_of_atoms": 0.167, "formation_energy_eV_per_atom": -0.167, "structure_is_from": "OQMD"}], "energy_above_that_mixture_meV_per_atom": 13}, "structure": {"cell": {"a": 4.205, "c": 24.865}, "sites": [["Ba", "3a", 0, 0, 0], ["Sr", "3a", 0, 0, 0.1618], ["Ni", "3a", 0, 0, 0.4176], ["Ir", "3a", 0, 0, 0.7498]], "relaxed_in": "r²SCAN+rVV10", "before_relaxation": {"source": "a calculated one from the Alexandria database", "space_group": "R3m", "cell": {"a": 4.271, "c": 25.015}, "sites": [["Ba", "3a", 0, 0, 0], ["Sr", "3a", 0, 0, 0.1618], ["Ni", "3a", 0, 0, 0.418], ["Ir", "3a", 0, 0, 0.7505]]}}, "notes_on_the_results": {"notes": ["The hull is built from a list of measured and predicted phases of these elements, in the same method. Most of those were relaxed by a learned potential and then loosely by DFT, which in a few left the potential's cell as it was. Unlike the crystal, the competing phases and elements weren't searched for opposed orders of spins that no one atom holds, which could lower some of them.", "The strongest bonds, judged by their lengths, form layers, and the shortest contact between those is Ba–Sr at 4.91 Å.", "The formation energy is relative to bcc Ba, fcc Sr (ferromagnetic in r²SCAN+rVV10, unlike the real metal; the moments lower that metal by about 8 meV per Sr atom), ferromagnetic fcc Ni and fcc Ir.", "Each spin is spread over several atoms or lies between them. The spin density's absolute value adds up to 0.47 μB per formula unit, and the moments within atomic spheres, without their signs, to 0.03. The state that counts as parallel spins has a net moment of 0.60 μB per formula unit. DFT often gives a metal weak moments that the real one lacks, so this one's may not be real.", "In its magnetic order, a distortion strains the crystal by up to 1.4% and shifts atoms by up to 0.05 Å, which is averaged out in the structure that is given.", "Its bands and formation energy have no values with spin–orbit coupling, since the run with it ended with other moments than the run without, which may or may not be the coupling's doing. Those runs have no gap, with the coupling or without it."]}, "run_times": {"relaxation_and_ground_state": ["The learned potential PET-OMat, first guess at the structure, which DFT may not use (4 atoms): 13 s on 4 vCPUs (AMD EPYC).", "r²SCAN+rVV10 single point, 16 runs: from 11 s (4 atoms, 81 k-points, spin-polarised) to 99 s (8 atoms, 100 k-points, spin-polarised, light settings) on 4 vCPUs, summing to 11 min.", "r²SCAN+rVV10 single point, 8 runs (8 atoms, spin-polarised): from 30 s (200 k-points, light settings) to 20 min (2,700 k-points) on 16 vCPUs, summing to 51 min.", "r²SCAN+rVV10 relaxation, 4 runs: from 27 s (4 atoms, 392 k-points, spin-polarised, 6 steps) to 5.0 min (8 atoms, 1,024 k-points, spin-polarised, 6 steps) on 16 vCPUs, summing to 6.7 min.", "r²SCAN+rVV10 relaxation (4 atoms, 392 k-points, 6 steps): 18 s on 4 vCPUs (AMD EPYC).", "r²SCAN+rVV10 single point with band energies (8 atoms, 1,024 k-points, bands at 282 k-points, spin-polarised): 3.1 min on 16 vCPUs (Intel Xeon).", "r²SCAN+rVV10 single point with density of states (8 atoms, 80 k-points, 640-point k-mesh for the density of states, spin-polarised): 45 s on 16 vCPUs (Intel Xeon).", "r²SCAN+rVV10+SOC single point with density of states (8 atoms, 80 k-points, 640-point k-mesh for the density of states): 10 min on 16 vCPUs (Intel Xeon).", "Together these used 20 vCPU-hours."]}}